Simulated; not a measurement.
{"formula": "Fe2V3P6O24Te", "space_group": "P1", "property": "band gap", "method": {"name": "HSE06, without phonons or spin–orbit coupling, but for the values that name the coupling", "program": "dft", "known_error": "In our tests on 44 magnetic insulators of 3d metals, HSE06 missed the measured gap, mostly an edge of absorption, by 0.7 eV on average, and was usually too wide."}, "notes": ["Whether the gap is direct is judged in the zone of the magnetic cell, which is twice as large as the crystal's primitive cell and folds its bands.", "HSE06 can hold up moments and open a false gap in a compound that is really a metal, as many with one d electron or a mixed valence are.", "That is with the moments along c, and is only an estimate, since a magnet's band edges may be other states in the two methods.", "The remaining notes are on the crystal's structure and ground state.", "r²SCAN+U can choose the wrong magnetic order, or give one to a crystal that really has none.", "With a U, an order of the d orbitals can distort a crystal far more than it really does."], "caution": "The crystal's structure or ground state is in some doubt; see the notes after the results.", "structure": {"cell": {"a": 8.424, "b": 8.489, "c": 8.495, "alpha": 61.22, "beta": 61.69, "gamma": 61.45}, "sites": [["Fe", "1a", 0, 0, 0], ["Fe", "1a", 0.5001, 0.4968, 0.5061], ["V", "1a", 0.3526, 0.3571, 0.3559], ["V", "1a", 0.6481, 0.6493, 0.6476], ["V", "1a", 0.8607, 0.8618, 0.8611], ["P", "1a", 0.0502, 0.465, 0.7493], ["P", "1a", 0.2543, 0.9435, 0.558], ["P", "1a", 0.4608, 0.7492, 0.0476], ["P", "1a", 0.5544, 0.2539, 0.9394], ["P", "1a", 0.7506, 0.0487, 0.4608], ["P", "1a", 0.9379, 0.5537, 0.2562], ["O", "1a", 0.016, 0.6177, 0.815], ["O", "1a", 0.0539, 0.2673, 0.9157], ["O", "1a", 0.0967, 0.9389, 0.7502], ["O", "1a", 0.1036, 0.4833, 0.3244], ["O", "1a", 0.1904, 0.9432, 0.417], ["O", "1a", 0.2442, 0.4384, 0.5929], ["O", "1a", 0.2609, 0.9148, 0.0552], ["O", "1a", 0.3187, 0.1096, 0.4911], ["O", "1a", 0.4178, 0.7509, 0.5864], ["O", "1a", 0.4204, 0.1944, 0.9214], ["O", "1a", 0.4312, 0.5886, 0.2386], ["O", "1a", 0.4735, 0.3139, 0.1092], ["O", "1a", 0.5052, 0.6909, 0.8824], ["O", "1a", 0.5908, 0.4182, 0.7495], ["O", "1a", 0.5919, 0.2412, 0.4329], ["O", "1a", 0.6137, 0.8116, 0.0204], ["O", "1a", 0.6918, 0.886, 0.4981], ["O", "1a", 0.7443, 0.585, 0.416], ["O", "1a", 0.7488, 0.0941, 0.9418], ["O", "1a", 0.8144, 0.0133, 0.6167], ["O", "1a", 0.8881, 0.5087, 0.6841], ["O", "1a", 0.9178, 0.0589, 0.2632], ["O", "1a", 0.9356, 0.4105, 0.1969], ["O", "1a", 0.9416, 0.7437, 0.0939], ["Te", "1a", 0.1522, 0.153, 0.1485]], "relaxed_in": "r²SCAN+U (U = 2.5 eV on Fe and 1 eV on V)", "starting_structure": "a calculated one from the Materials Project"}, "values": {"band_gap_eV": 1.81, "gap_type": "direct", "least_direct_gap_eV": 1.81, "band_gap_with_spin_orbit_eV": 1.8, "sizes_of_the_largest_moments_within_atomic_spheres_μB": {"Fe": 3.54, "V": 1.54}}, "ground_state": {"method": "r²SCAN+U", "program": "dft", "energy_above_hull_meV_per_atom": 49, "band_gap_eV": 0.59, "band_gap_with_spin_orbit_eV": 0.58, "magnetic_order": "antiferromagnetic", "kind_of_order_is_decided_in_this_method": false}, "notes_on_the_results": {"notes": ["The gap with spin–orbit coupling is HSE06's, less the 0.01 eV that the coupling takes from the gap in r²SCAN+U on this structure.", "The remaining notes are on the crystal's structure and ground state.", "The crystal's relaxation began in space group R3 with 36 atoms in the primitive cell, and didn't keep that symmetry.", "The magnetic order is undecided, since the lowest states are too close to rank with confidence."]}, "run_times": {"this_property": ["HSE06 single point with band energies (72 atoms, 4 k-points, bands at 5 k-points, spin-polarised): 3.0 min on 32 vCPUs (AMD EPYC)."]}}